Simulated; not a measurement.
{"formula": "CoO2", "space_group": "C2/m", "property": "dielectric response", "method": {"name": "r²SCAN+U+rVV10 (U = 2.3 eV on Co) finite displacements for the vibrations and the Born charges, by forces and Berry phases, and HSE06 perturbation theory for the electronic permittivity, at 0 K, in its magnetic order", "program": "dft", "known_error": "In our tests of this method on magnetic insulators in which HSE06 gave a value, most of them with a U, the electronic permittivity was typically 5% from the measured one (12 crystals, whose mean errors reached 10%), and the static one typically 7% (15, many measured at room temperature, whose mean errors reached 21%), but no tested crystal was made of layers or chains."}, "notes": ["The indices and the reflectance, at normal incidence, hold well below the gap and above the vibrations, and the polarisability is by Clausius and Mossotti's relation. A single permittivity is a mean over directions, and the single index and the reflectance follow from the mean electronic permittivity. The principal indices are listed lowest first, and the birefringence is their spread.", "Tensors have x along a and y in the plane of a and b, and a Born tensor is that of the atom at its site's listed position, with a row for each direction of the field.", "The listed frequencies are harmonic, at Γ and transverse, with each degenerate set given once. Stability away from Γ wasn't calculated.", "The remaining notes are on the crystal's structure and ground state.", "In our tests on oxides, the gap in r²SCAN with a U missed measured ones by 0.5 eV on average, and was about as often too wide as too narrow.", "r²SCAN+U+rVV10 can choose the wrong magnetic order, or give one to a crystal that really has none."], "caution": "Some of these results are doubtful; see the notes after them.", "structure": {"cell": {"a": 4.895, "b": 2.783, "c": 5.425, "beta": 126.36}, "sites": [["Co", "2a", 0, 0, 0], ["O", "4i", 0.4726, 0, 0.2129]], "relaxed_in": "r²SCAN+U+rVV10 (U = 2.3 eV on Co)", "starting_structure": "a calculated one from the Materials Project"}, "values": {"static_permittivity": 11.7, "electronic_permittivity": 8.23, "ionic_permittivity": 3.44, "refractive_index": 2.87, "principal_refractive_indices": [1.807, 3.256, 3.291], "birefringence": 1.484, "reflectance_below_the_gap": 0.233, "electronic_polarisability_Å3_per_formula_unit": 5.02, "static_permittivity_tensor": [[15.1, 0, -0.14], [0, 16.3, 0], [-0.14, 0, 3.53]], "electronic_permittivity_tensor": [[10.8, 0, -0.08], [0, 10.6, 0], [-0.08, 0, 3.27]], "born_charges_e": [{"site": "Co", "mean": 3.55, "tensor": [[4.52, 0, -0.07], [0, 5.03, 0], [-0.05, 0, 1.09]]}, {"site": "O", "mean": -1.77, "tensor": [[-2.26, 0, 0.04], [0, -2.51, 0], [0.02, 0, -0.55]]}], "infrared_active_frequencies_cm-1": [593, 593, 615], "permittivity_that_each_adds": [1.91, 0.12, 1.41], "other_optical_frequencies_cm-1": [528, 529, 596], "highest_polar_longitudinal_frequency_cm-1": 736}, "ground_state": {"method": "r²SCAN+U+rVV10", "program": "dft", "energy_above_hull_meV_per_atom": 200, "magnetic_order": "antiferromagnetic"}, "notes_on_the_results": {"notes": ["Perturbation theory here doesn't take r²SCAN with spin, so the electronic permittivity is HSE06's, on the same structure. The field's k-mesh was a little too coarse. So HSE06's response is corrected by half of the change that PBEsol+U shows from that mesh to a converged one, since HSE06's electronic permittivity changed by about that share in our tests. Uncorrected, the mean electronic permittivity is 8.08.", "Light that passes straight through the layers has indices of 3.256 and 3.291, which differ by 0.035.", "For a field straight across the layers the static permittivity is 3.53. Of the 3.44 that the ions add to the mean permittivity, 1.91 comes from the vibration at 593 cm⁻¹ (kinetic energy 65% O and 35% Co) and 1.41 from that at 615 cm⁻¹ (65% O and 35% Co). The polar vibrations' mean frequency, weighted by what each adds and taken over inverse squares, is 602 cm⁻¹.", "The lowest optical vibration's kinetic energy is 100% O, and the highest one's 65% O and 35% Co.", "Where the gap without exact exchange is narrow or closed, as it is here, HSE06's electronic permittivity can be far off.", "The structure's symmetry forbids piezoelectricity.", "For comparison, the crystal was relaxed again and calculated wholly in PBEsol, with a U of 3.32 eV on Co, without dispersion forces. Its volume there is 11.1% larger. That gives a mean electronic permittivity of 8.65 and a static one of 11.5, with the lowest vibration at 507 cm⁻¹. That relaxation, and any run in PBEsol with phonons or Berry phases, count in this record's times, but not in its values.", "The remaining notes are on the crystal's structure and ground state.", "The crystal's relaxation moved far from the starting structure.", "The crystal's structure is within 0.1 Å of space group R-3m.", "Another structure of this formula, one from our own calculations in space group Pnnm, lies 85 meV per atom below the crystal.", "Another structure of this formula, in space group C2/m, lies 52 meV per atom below the crystal."]}, "run_times": {"this_property": ["r²SCAN+U+rVV10 finite-difference Γ-point phonons with their ground state (6 atoms, 270 k-points, spin-polarised): 13 min on 16 vCPUs (AMD EPYC).", "r²SCAN+U+rVV10 single point with Berry-phase polarisation, 7 runs (6 atoms, 726 k-points, spin-polarised): 22 to 88 s each on 16 vCPUs (AMD EPYC), summing to 6.3 min.", "HSE06 single point (6 atoms, 80 k-points, spin-polarised): 73 s on 16 vCPUs (AMD EPYC).", "HSE06 DFPT permittivity and Born charges with their ground state (6 atoms, 80 k-points, spin-polarised): 10 min on 16 vCPUs (AMD EPYC).", "PBEsol+U single point, 8 runs (6 atoms, spin-polarised): from 4 s (80 k-points, light settings) to 16 s (640 k-points) on 4 vCPUs (AMD EPYC), summing to 63 s.", "PBEsol+U search for the lowest filling of the orbitals, 3 runs (6 atoms, spin-polarised, light settings): from 3 s to 13 s (both of those: 48 k-points) on 4 vCPUs (AMD EPYC), summing to 19 s.", "PBEsol+U single point with band energies, 2 runs (6 atoms, spin-polarised): 12 s (588 k-points, bands at 518 k-points) and 13 s (648 k-points, bands at 553 k-points) on 16 vCPUs (AMD EPYC).", "PBEsol+U single point with band energies, 3 runs (6 atoms, spin-polarised): from 11 s (648 k-points, bands at 30 k-points) to 15 s (588 k-points, bands at 24 k-points) on 4 vCPUs (AMD EPYC), summing to 38 s.", "PBEsol+U DFPT permittivity and Born charges with their ground state (6 atoms, 80 k-points, spin-polarised): 36 s on 4 vCPUs (AMD EPYC).", "PBEsol+U DFPT permittivity and Born charges with their ground state (6 atoms, 432 k-points, 576-point k-mesh for the field's response in a reduced basis, 1,344-point k-mesh for the sum of the electric susceptibility, spin-polarised): 2.1 min on 16 vCPUs (AMD EPYC).", "PBEsol+U relaxation, 2 runs (6 atoms, spin-polarised): 11 s (270 k-points, 2 steps) and 28 s (324 k-points, 10 steps) on 4 vCPUs (AMD EPYC).", "PBEsol+U relaxation (6 atoms, 588 k-points, spin-polarised, 2 steps): 9 s on 16 vCPUs (AMD EPYC).", "PBEsol+U DFPT Γ-point phonons, permittivity and Born charges with their ground state (6 atoms, 384 k-points, 384-point k-mesh for the field's response in a reduced basis, 1,280-point k-mesh for the sum of the electric susceptibility, spin-polarised): 3.8 min on 16 vCPUs (AMD EPYC).", "Together these used 10 vCPU-hours."]}}